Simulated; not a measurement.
{"title": "A matched pair for the selective deposition of Mo: MoO₂Cl₂, with benzotriazole as the inhibitor, on Mo(110) and on SiO₂", "precursor": "MoO₂Cl₂ [dichlorodioxomolybdenum]", "inhibitor": "benzotriazole", "co-reactant": "H₂ [hydrogen]", "series": ["Selective deposition: MoO₂Cl₂ [dichlorodioxomolybdenum], after each inhibitor, on two surfaces. The first is bare Mo(110), and the second is amorphous SiO₂ with 4.1 OH per nm²"], "method": "Plane-wave PAW DFT, on periodic slabs. Learned potentials quenched any glass and proposed the poses and paths, and r²SCAN+rVV10 refined the lowest, so it gives the structures, bond lengths and charges. The other functionals' energies are single points on those structures, with hybrids only where the slab has a gap. A lower pose or path may exist, and only a few sorts of first reaction were searched. On a layer those were up to three sorts at what is left of the surface, and one attack on the inhibitor.", "known_errors": "Such calculations failed our test of whether they predict a measured selectivity. A kinetic rule, which we fixed beforehand, turned their energies into a call of growth on one surface, on the other, or with no selectivity. It was right for 22 of 50 published cases (44%), where always saying “no selectivity” is right for 25. Of the 25 selective cases it got 6 and had 3 backwards, and it called 9 of the other 25 selective. Where all the functionals agreed it was right for 19 of 38. On 24 further cases it got 11, as does that same guess. This tests the slabs, the energies and that rule together, and says nothing of any one energy's accuracy. The simpler comparisons of rates that are given here weren't tested themselves, and neither they nor the methods' agreement should be read as a forecast of whether or where a film grows. Each surface is one small, ideal patch, which is taken to stay as it is. A rate is that of the most reactive site that was found, however scarce, so a face with few such sites can seem as reactive as one with many. Steps, grain boundaries, dirt, later reactions, the precursor's decomposition in the gas and the growth of nuclei are left out, so a ratio of first steps' rates isn't a film's selectivity. This method's transition states missed our check against measurements: r²SCAN+rVV10 put 18 of 19, mostly of small molecules on silicon and metals, lower against the gas than experiments do, and was off by 0.38 eV on average (76% of their mean size, or 3.7 decades in a rate at 250 °C), and rev-vdW-DF2 by 0.30 eV (59%). A second check judged r²SCAN+rVV10's mean errors by pass marks that we fixed beforehand. Its measurements are mostly of small molecules, and its desorptions mostly of weakly bound ones, near 200 K. The 55 free-energy barriers to desorption from metals were 22% off, mostly too high, which passes, but is no better than guessing one value for all (rev-vdW-DF2 was 30% off, mostly too low, and misses). Without Au and Ag r²SCAN+rVV10's error is 32%, which would miss. The 31 on bare oxides and graphite were 18% off, which passes (rev-vdW-DF2 was 29% off, and misses). The 20 prefactors of desorption were 1.5 decades off, mostly too high, which only just passes, but is no better than guessing one value for all. The 16 free-energy barriers to a first reaction on metals were 26% off, mostly too low, which misses (rev-vdW-DF2 was 26% off, mostly too low, and misses). The 14 free-energy barriers to a layer's decomposition on metals were 51% off, mostly too high, which misses, and is no better than guessing one value for all (rev-vdW-DF2 was 50% off, and misses). The worst was four times too high, in a perfect layer that left its fragments no free site, and 3 more layers gave no value. The 10 chances that a precursor reacts at a collision were 4.2 decades off, too high in 8, which misses, and is no better than guessing one value for all (rev-vdW-DF2 was 4.0 decades off, too high in 8, and misses). About half of those references are our estimates from the dose that saturates a face, whereas the calculation is for its best site. The 12 chances that H₂ or CH₄ reacts at a collision with a metal were 1.6 decades off, too high in 12, which passes (rev-vdW-DF2 was 1.0 decades off, too high in 10, and passes). The 43 full layers' densities were 27% off, which misses. On metals the outcome was right for 42 of 43 molecules that react on heating, and 18 of 27 that leave whole, which misses. Another 5 of its slowest cases hadn't ended. No rate was checked for a precursor of Mo, Ru or Hf, on a native oxide, or for any precursor on a layer. The SiO₂ slab isn't in its lowest form. The values here count from the slab as it was prepared, unless they say otherwise.", "definitions": "Energies are electronic ones, in eV, with no zero-point term. A binding energy, a top and a reaction energy count from the surface and the molecule apart, and are negative where they lie lower. A reaction's top is its highest saddle, or what stands in for one, and its products may lie higher still. Its barrier is that top above the whole molecule's bound state, as it's given. No barrier was searched between that state and the gas or a path's start, so the desorption barrier is taken as the binding's size. A reaction's values are those of the site where its path was followed, and its product may lie lower at another. A table of the fastest reaction's rates takes each method's own fastest at each temperature. But on a layer each reaction's way in from the gas was followed too, and gives the top where it's the harder step. A layer's loss counts from the intact layer, with any co-reactant apart. It's that of one of the better-held molecules, so a weaker one may go sooner, and the last ones later. A method that has no value for it is given r²SCAN+rVV10's in the fates. Those and the uptakes are a freshly dosed layer's, before any co-reactant. A star marks what is bound to the surface, and ·H a molecule or ligand that has taken up a hydrogen.", "rates": {"about": "Rates are by transition-state theory, from each named method's energies on r²SCAN+rVV10's structures, with a value for each temperature. The spread is the range of the methods' logarithms. rev-vdW-DF2 and optB88-vdW are close kin, so their agreement shows little. Gases are ideal, with their translation, rigid rotation, symmetry number and spin. Calculated vibrations are r²SCAN+rVV10's harmonic ones, of the whole molecule and of the surface's light atoms that it engages. A small imaginary one counts as real, and any under 50 cm⁻¹ is raised to that. Vibrations from the clean face are r²SCAN+rVV10's harmonic ones for the same sort of state without the inhibitor, so they leave out any entropy that crowding takes. Estimated vibrations come from a rule of ours, which turns a gas's rigid motions into soft vibrations and is fitted to calculated ones, so their prefactors are only typical ones. On 919 calculated states, most of them outside that fit, it misses the free energy's thermal part by 12% on average (about 13-fold in a rate at 280 °C), and by far more with bulky ligands, so it's shifted to match a like calculated state where there is one. Every site is taken to cover 0.2 nm², to match the calculated one, to ignore its neighbours and to trap each molecule that strikes it while it's empty. Desorption follows from that by detailed balance. “At once” marks a constant over kT/h, about 10¹³ s⁻¹, where this theory fails and no spread is given. A reaction's rate is how fast an unreacted site is converted for good, if that were its only reaction. A product can fall back until its by-product leaves, or until a further step uses it up, which is assumed to take a second. Only the time that a site spends unreacted is counted, so a rate can exceed that step's. A reaction with no barrier, whose product lies below the bound molecule, is taken straight from the gas, with no wait as that molecule, so its rate is an upper limit. A layer's group that leaves as a molecule counts as lost only once it's in the gas. An H atom that splits off an arriving molecule on a metal is assumed not to return. The rate includes the wait for a molecule, so it can't exceed the collisions, and methods that all reach that limit may still differ on the barrier. Tunnelling, other conformers and a weakly bound molecule's free gliding are left out, so the spread isn't the whole error. These are single steps on an ideal face, and not rates of growth.", "celsius": [250, 400, 550], "pressures_Pa": {"precursor": 10, "inhibitor": 100, "co-reactant": 100}}, "surfaces": {"Mo(110)": {"is": "bare Mo(110)", "work_function_eV": {"r²SCAN+rVV10": 4.74}}, "SiO₂": {"is": "amorphous SiO₂ with 4.1 OH per nm²", "note": "This is one patch of 1.5 nm² of one glass, whose sites differ from each other and from other patches'. It has strained small rings, and hollows about 5 Å deep.", "slab's_band_edges_from_the_vacuum_eV": {"r²SCAN+rVV10": {"highest_filled": -8.15, "lowest_empty": -1.93}, "HSE06-D3(BJ)": {"highest_filled": -9.09, "lowest_empty": -1.75}}}}, "precursor_on_the_clean_surfaces": {"Mo(110)": {"cell": "1.12 nm², 64 atoms before the gas, 3×3 k-points and 540 eV", "doubts": ["Some of these results are doubtful; see the notes after them."], "whole_molecule": {"held_by": "4 bonds between its Mo and the face's Mo, 4 bonds between its O and the face's Mo and 5 bonds between its Cl and the face's Mo", "shortest_distances_Å": {"its Mo to the face's Mo": 2.39, "its O to the face's Mo": 1.91, "its Cl to the face's Mo": 2.51}, "its_most_stretched_bond": "Mo–Cl, by 27%", "bader_charge_of_the_bound_molecule_e": -2.42, "binding_energy_eV": {"r²SCAN+rVV10": -5.06, "rev-vdW-DF2": -4.54, "optB88-vdW": -4.52, "spread": "0.54 eV (11%)"}, "vibrations": "calculated", "desorption": {"log10_prefactor_per_second_at_400_C": 17.6, "log10_rate_constant_per_second": {"r²SCAN+rVV10": [-30.1, -19.5, -12.7], "rev-vdW-DF2": [-25.1, -15.5, -9.5], "optB88-vdW": [-24.9, -15.4, -9.4], "spread": [5.2, 4.1, 3.3]}}}, "fastest_reaction_by_r²SCAN+rVV10_at_400_C": {"equation": "MoO₂Cl₂ → MoO₂Cl* + Cl*", "doubts": ["Some of these results are doubtful; see the notes after them."], "sort": "scission of its Mo–Cl bond", "bader_charge_of_the_gas's_atoms_at_its_end_e": -2.71, "reaction_energy_eV": {"r²SCAN+rVV10": -5.98, "rev-vdW-DF2": -5.35, "optB88-vdW": -5.3, "spread": "0.68 eV (11%)"}, "vibrations": "calculated", "notes_on_the_results": {"doubts": ["No barrier was found on the path to its product, so its rate is an upper limit.", "Its reaction energy is that of a lower form of the product, to which no way was calculated."]}}, "log10_rate_of_the_fastest_reaction_per_site_per_second": {"r²SCAN+rVV10": [4.2, 4.2, 4.1], "rev-vdW-DF2": [4.2, 4.2, 4.1], "optB88-vdW": [4.2, 4.2, 4.1], "spread": [0.0, 0.0, 0.0]}, "other_reactions": [{"equation": "MoO₂Cl₂ → MoOCl* + O* + Cl*, in which further bonds part too", "doubts": ["Some of these results are doubtful; see the notes after them."], "r²SCAN+rVV10": {"top_eV": -5.16, "reaction_energy_eV": -6.15}, "notes_on_the_results": {"doubts": ["Another proposed path, which might be lower, came to nothing in DFT.", "One of its bonds parts where no saddle was located, so its saddle is that of another stage.", "Bonds other than its own changed too, and the energies include that."]}}], "notes_on_the_results": {"doubts": ["The bound molecule has a bond far longer than in the gas (Mo–Cl, by 27%), so it's only loosely called whole.", "The single point of the bound molecule has a force of 0.18 eV/Å, where the run that made its structure had 0.02. That run had no spin, and the single point has moments."]}}, "SiO₂": "It isn't given here."}, "inhibitor_on_the_clean_surfaces": {"Mo(110)": {"cell": "1.12 nm², 64 atoms before the gas, 3×3 k-points and 510 eV", "whole_molecule": {"held_by": "9 bonds between its C and the face's Mo and 4 bonds between its N and the face's Mo", "shortest_distances_Å": {"its C to the face's Mo": 2.19, "its N to the face's Mo": 2.18}, "its_most_stretched_bond": "N–N, by 11%", "bader_charge_of_the_bound_molecule_e": -1.73, "binding_energy_eV": {"r²SCAN+rVV10": -4.09, "rev-vdW-DF2": -3.72, "optB88-vdW": -3.49, "spread": "0.60 eV (15%)"}, "vibrations": "calculated", "desorption": {"log10_prefactor_per_second_at_400_C": 19.1, "log10_rate_constant_per_second": {"r²SCAN+rVV10": [-20.4, -11.6, -6.0], "rev-vdW-DF2": [-16.8, -8.8, -3.7], "optB88-vdW": [-14.6, -7.1, -2.4], "spread": [5.8, 4.5, 3.6]}}}, "fastest_reaction_by_r²SCAN+rVV10_at_400_C": {"equation": "benzotriazole → C₆H₄N₃* + H*, by C–H scission", "doubts": ["Some of these results are doubtful; see the notes after them."], "sort": "scission of one of its C–H bonds", "lengths_at_its_top_Å": {"C–H, parting": 1.59}, "bader_charge_of_the_gas's_atoms_at_its_end_e": -2.37, "barrier_eV": {"r²SCAN+rVV10": 0.76, "rev-vdW-DF2": 0.72, "optB88-vdW": 0.77, "spread": "0.05 eV (7%)"}, "top_eV": {"r²SCAN+rVV10": -3.33, "rev-vdW-DF2": -3.0, "optB88-vdW": -2.72, "spread": "0.61 eV (18%)"}, "vibrations": "calculated and estimated", "log10_prefactor_per_second_at_400_C": 13.3, "notes_on_the_results": {"doubts": ["By r²SCAN+rVV10 at 400 °C its H could return within a second, so its rate holds only if that H is carried off."]}}, "log10_rate_of_the_fastest_reaction_per_site_per_second": {"r²SCAN+rVV10": [5.3, 5.3, 5.2], "rev-vdW-DF2": [5.3, 5.3, 5.2], "optB88-vdW": [5.3, 5.3, 5.2], "spread": [0.0, 0.0, 0.0]}, "other_reactions": [{"equation": "benzotriazole → C₆H₅N₃*, with its ring open", "r²SCAN+rVV10": {"top_eV": -3.91}}, {"equation": "benzotriazole → C₆H₄N₃* + H*, by N–H scission", "doubts": ["Some of these results are doubtful; see the notes after them."], "r²SCAN+rVV10": {"top_eV": -3.1}, "notes_on_the_results": {"doubts": ["Its reaction energy is that of a lower form of the product, to which no way was calculated."]}}]}, "SiO₂": {"cell": "1.45 nm², 101 atoms before the gas, 1×1 k-points and 540 eV", "whole_molecule": {"held_by": "2 hydrogen bonds between its N and the face's H", "shortest_distances_Å": {"its N to the face's H": 1.7}, "bader_charge_of_the_bound_molecule_e": 0.1, "binding_energy_eV": {"r²SCAN+rVV10": -1.44, "rev-vdW-DF2": -1.39, "optB88-vdW": -1.66, "HSE06-D3(BJ)": -1.55, "ωB97M-V": -1.43, "spread": "0.27 eV (19%)"}, "vibrations": "calculated", "desorption": {"log10_prefactor_per_second_at_400_C": 18.5, "log10_rate_constant_per_second": {"r²SCAN+rVV10": [5.8, 8.7, 10.4], "rev-vdW-DF2": [6.4, 9.1, 10.8], "optB88-vdW": [3.7, 7.0, 9.1], "HSE06-D3(BJ)": [4.8, 7.8, 9.8], "ωB97M-V": [5.9, 8.8, 10.5], "spread": [2.7, 2.1, 1.7]}}}, "fastest_reaction_by_r²SCAN+rVV10_at_400_C": {"equation": "OH* + benzotriazole → C₆H₄N₃* + H₂O", "sort": "condensation of its N–H with the face's O–H group", "lengths_at_its_top_Å": {"N–H, parting": 1.22, "Si–O, parting": 1.82, "H–O, forming": 1.28, "Si–N, forming": 1.91}, "barrier_eV": {"r²SCAN+rVV10": 1.35, "rev-vdW-DF2": 1.3, "optB88-vdW": 1.41, "HSE06-D3(BJ)": 1.45, "ωB97M-V": 1.49, "spread": "0.19 eV (14%)"}, "top_eV": {"r²SCAN+rVV10": -0.09, "rev-vdW-DF2": -0.09, "optB88-vdW": -0.25, "HSE06-D3(BJ)": -0.1, "ωB97M-V": 0.06, "spread": "0.31 eV"}, "reaction_energy_with_the_by_product_in_the_gas_eV": {"r²SCAN+rVV10": 0.19, "rev-vdW-DF2": 0.13, "optB88-vdW": -0.02, "HSE06-D3(BJ)": 0.1, "ωB97M-V": 0.19, "spread": "0.21 eV (111%)"}, "desorption_barrier_of_the_by_product_eV": {"r²SCAN+rVV10": 0.6, "rev-vdW-DF2": 0.55, "optB88-vdW": 0.6, "HSE06-D3(BJ)": 0.57, "ωB97M-V": 0.56, "spread": "0.05 eV (8%)"}, "vibrations": "calculated", "log10_prefactor_per_second_at_400_C": 12.7}, "log10_rate_of_the_fastest_reaction_per_site_per_second": {"r²SCAN+rVV10": [-0.2, -0.2, -0.3], "rev-vdW-DF2": [-0.1, -0.3, -0.3], "optB88-vdW": [-0.2, 0.9, 0.7], "HSE06-D3(BJ)": [-0.7, -0.2, -0.3], "ωB97M-V": [-1.6, -1.4, -1.3], "spread": [1.5, 2.3, 2.0]}, "other_reactions": [{"equation": "benzotriazole → C₆H₄N₃* + H*, by N–H scission, opening one of the face's Si–O bonds", "r²SCAN+rVV10": {"top_eV": 0.41}, "notes_on_the_results": {"doubts": ["At 400 °C its product mostly falls back."]}}]}}, "inhibitor_layers": {"Mo(110)": {"form": "a layer of C₆H₅N₃ from benzotriazole, held by N–Mo and C–Mo bonds (benzotriazole → C₆H₅N₃*)", "molecules_in_the_cell": 3, "molecules_per_nm2": 2.0, "height_Å": 2.8, "bonds_to_the_face": {"C–Mo": {"for_each_molecule": 8.0, "mean_Å": 2.45}, "N–Mo": {"for_each_molecule": 6.3, "mean_Å": 2.16}}, "share_of_the_face_hidden_from_above": 0.85, "widest_opening_from_above_Å": 1.9, "widest_opening_with_one_missing_Å": 7.2, "energy_of_adding_the_first_eV": {"r²SCAN+rVV10": -6.18, "rev-vdW-DF2": -5.77, "optB88-vdW": -5.56, "spread": "0.62 eV (10%)"}}, "SiO₂": {"form": "a layer of C₆H₄N₃ from benzotriazole, held by N–Si bonds, in place of some of the face's OH (benzotriazole + OH* → C₆H₄N₃* + H₂O)", "molecules_in_the_cell": 3, "molecules_per_nm2": 2.1, "height_Å": 3.6, "bonds_to_the_face": {"N–Si": {"for_each_molecule": 1.0, "mean_Å": 1.79}}, "hydrogen_bonds": {"the face's O–H to its N": {"for_each_molecule": 1.0, "mean_Å": 1.79}}, "share_of_the_face_hidden_from_above": 0.64, "widest_opening_from_above_Å": 4.7, "widest_opening_with_one_missing_Å": 5.4, "face's_protons_left_in_the_cell": {"O–H": 3}, "energy_of_adding_the_first_eV": {"r²SCAN+rVV10": 0.12, "rev-vdW-DF2": 0.11, "optB88-vdW": -0.05, "HSE06-D3(BJ)": 0.04, "ωB97M-V": 0.16, "spread": "0.21 eV (175%)"}, "loss_by_heat": {"equation": "C₆H₄N₃* + H* → benzotriazole", "doubts": ["Some of these results are doubtful; see the notes after them."], "top_eV": {"r²SCAN+rVV10": 1.81, "rev-vdW-DF2": 1.76, "optB88-vdW": 1.8, "HSE06-D3(BJ)": 1.97, "ωB97M-V": 1.84, "spread": "0.21 eV (12%)"}, "reaction_energy_with_the_by_product_in_the_gas_eV": {"r²SCAN+rVV10": 2.76, "rev-vdW-DF2": 2.63, "optB88-vdW": 2.88, "HSE06-D3(BJ)": 2.94, "ωB97M-V": 2.63, "spread": "0.31 eV (11%)"}, "vibrations": "calculated", "log10_rate_per_molecule_per_second": {"r²SCAN+rVV10": [-7.5, -1.9, 1.6], "rev-vdW-DF2": [-6.3, -0.9, 2.3], "optB88-vdW": [-8.6, -2.7, 1.0], "HSE06-D3(BJ)": [-9.3, -3.2, 0.5], "ωB97M-V": [-6.3, -1.0, 2.0], "spread": [3.0, 2.3, 1.8]}, "notes_on_the_results": {"doubts": ["One of its bonds parts where no saddle was located, so its saddle is that of another stage.", "The layer is crowded, in that its weakest molecule gains 0.4 eV less than a lone one in r²SCAN+rVV10. Any one molecule's loss can relieve that, so a fast loss may only thin the layer."]}}, "loss_by_H₂": {"equation": "C₆H₄N₃* + H₂ → benzotriazole + H*", "doubts": ["Some of these results are doubtful; see the notes after them."], "top_eV": {"r²SCAN+rVV10": 1.48, "rev-vdW-DF2": 1.49, "optB88-vdW": 1.57, "HSE06-D3(BJ)": 1.46, "ωB97M-V": 1.64, "spread": "0.18 eV (12%)"}, "reaction_energy_with_the_by_product_in_the_gas_eV": {"r²SCAN+rVV10": 1.02, "rev-vdW-DF2": 0.92, "optB88-vdW": 1.16, "HSE06-D3(BJ)": 0.94, "ωB97M-V": 0.97, "spread": "0.24 eV (24%)"}, "vibrations": "calculated", "log10_rate_per_molecule_per_second": {"r²SCAN+rVV10": [-11.5, -8.2, -6.1], "rev-vdW-DF2": [-11.7, -8.3, -6.2], "optB88-vdW": [-12.4, -8.9, -6.6], "HSE06-D3(BJ)": [-11.4, -8.1, -6.0], "ωB97M-V": [-13.1, -9.4, -7.1], "spread": [1.7, 1.3, 1.1]}, "notes_on_the_results": {"doubts": ["The layer is crowded, in that its weakest molecule gains 0.4 eV less than a lone one in r²SCAN+rVV10. Any one molecule's loss can relieve that, so a fast loss may only thin the layer."]}}, "notes_on_the_results": {"doubts": ["At 200 °C, with the inhibitor at 100 Pa and what it gives off at 0.1 Pa, this layer's free energy is about 0.7 eV a cell above that of the clean face, by r²SCAN+rVV10 and a lone molecule's thermal terms. So it would fill only with more of the inhibitor, or less of that gas."]}}}, "precursor_on_a_full_layer": {"Mo(110)": {"cell": "1.54 nm², with 130 atoms in the slab and its layer, 2×2 k-points and a cutoff of 540 eV", "not_searched": ["No further reaction was searched, since in the learned potential the precursor reacts freely with the face itself."], "whole_molecule": {"held_by": "bonding of its Mo to an inhibitor's N, bonding of its O to the face's Mo and bonding of its Mo to the face's Mo", "shortest_distances_Å": {"its O to the face's Mo": 2.09, "its Mo to an inhibitor's N": 2.09}, "height_of_its_Mo_above_the_undisturbed_layer's_highest_heavy_atom_Å": 0.7, "bader_charge_of_the_bound_molecule_e": -1.02, "binding_energy_eV": {"r²SCAN+rVV10": -3.21, "rev-vdW-DF2": -2.73, "optB88-vdW": -2.85, "spread": "0.48 eV (15%)"}, "vibrations": "estimated", "desorption": {"log10_prefactor_per_second_at_400_C": 18.2, "log10_rate_constant_per_second": {"r²SCAN+rVV10": [-11.7, -5.0, -0.8], "rev-vdW-DF2": [-7.1, -1.4, 2.1], "optB88-vdW": [-8.2, -2.3, 1.4], "spread": [4.6, 3.6, 2.9]}}}, "fastest_reaction_by_r²SCAN+rVV10_at_400_C": {"equation": "MoO₂Cl₂ → MoO₂Cl* + Cl*", "doubts": ["Some of these results are doubtful; see the notes after them."], "sort": "scission of its Mo–Cl bond", "reaction_energy_eV": {"r²SCAN+rVV10": -2.95, "rev-vdW-DF2": -2.47, "optB88-vdW": -2.38, "spread": "0.57 eV (19%)"}, "vibrations": "from the clean face and estimated", "notes_on_the_results": {"doubts": ["No barrier was found on the path to its product. By r²SCAN+rVV10 at 400 °C its product mostly falls back, so its rate rests on the assumed further step, and would be higher if that is quicker.", "That nothing hinders its way from the gas is the learned potential's finding alone.", "The search moved inhibitors by up to 1.7 Å across the face, and the energies include that. No barrier to those moves was calculated, so the layer may block more than this shows."]}}, "log10_rate_of_the_fastest_reaction_per_site_per_second": {"r²SCAN+rVV10": [-2.5, -1.9, -1.6], "rev-vdW-DF2": [-2.5, -1.9, -1.6], "optB88-vdW": [-4.4, -3.5, -2.8], "spread": [1.9, 1.6, 1.2]}, "other_reactions": [{"equation": "MoO₂Cl₂ → its products* (Mo–Cl parted)", "doubts": ["Some of these results are doubtful; see the notes after them."], "r²SCAN+rVV10": {"reaction_energy_eV": -1.65}, "notes_on_the_results": {"doubts": ["No barrier was found.", "At 400 °C its product mostly falls back.", "That nothing hinders its way from the gas is the learned potential's finding alone."]}}]}, "SiO₂": {"note": "These take the layer as given, though r²SCAN+rVV10 doesn't show it to stay at 550 °C.", "cell": "1.45 nm², with 134 atoms in the slab and its layer, 1×1 k-points and a cutoff of 540 eV", "whole_molecule": {"held_by": "bonding of its O to the face's Si and bonding of its Mo to an inhibitor's N", "shortest_distances_Å": {"its Mo to an inhibitor's N": 2.18, "its O to the face's Si": 1.85}, "height_of_its_Mo_above_the_undisturbed_layer's_highest_heavy_atom_Å": -1.9, "bader_charge_of_the_bound_molecule_e": -0.22, "binding_energy_eV": {"r²SCAN+rVV10": -1.12, "rev-vdW-DF2": -0.93, "optB88-vdW": -1.14, "HSE06-D3(BJ)": -1.2, "ωB97M-V": -1.04, "spread": "0.27 eV (24%)"}, "vibrations": "estimated", "desorption": {"log10_prefactor_per_second_at_400_C": 17.3, "log10_rate_constant_per_second": {"r²SCAN+rVV10": [6.5, 8.9, 10.4], "rev-vdW-DF2": [8.3, 10.3, 11.6], "optB88-vdW": [6.2, 8.7, 10.3], "HSE06-D3(BJ)": [5.6, 8.3, 9.9], "ωB97M-V": [7.2, 9.5, 10.9], "spread": [2.7, 2.0, 1.7]}}}, "fastest_reaction_by_r²SCAN+rVV10_at_400_C": {"equation": "O–H* + MoO₂Cl₂ → O–MoO₂Cl* + HCl", "sort": "exchange of its Cl with the face's O–H", "lengths_at_its_top_Å": {"O–H, parting": 1.24, "H–Cl, forming": 1.53, "Mo–O, forming": 2.01}, "barrier_eV": {"r²SCAN+rVV10": 1.36, "rev-vdW-DF2": 1.31, "optB88-vdW": 1.35, "HSE06-D3(BJ)": 1.41, "ωB97M-V": 1.38, "spread": "0.10 eV (7%)"}, "top_eV": {"r²SCAN+rVV10": 0.25, "rev-vdW-DF2": 0.39, "optB88-vdW": 0.21, "HSE06-D3(BJ)": 0.2, "ωB97M-V": 0.34, "spread": "0.19 eV (76%)"}, "reaction_energy_with_the_by_product_in_the_gas_eV": {"r²SCAN+rVV10": 0.33, "rev-vdW-DF2": 0.41, "optB88-vdW": 0.3, "HSE06-D3(BJ)": 0.17, "ωB97M-V": 0.21, "spread": "0.24 eV (73%)"}, "desorption_barrier_of_the_by_product_eV": {"r²SCAN+rVV10": 0.43, "rev-vdW-DF2": 0.38, "optB88-vdW": 0.48, "HSE06-D3(BJ)": 0.43, "ωB97M-V": 0.42, "spread": "0.10 eV (23%)"}, "vibrations": "calculated and estimated", "log10_prefactor_per_second_at_400_C": 13.2}, "log10_rate_of_the_fastest_reaction_per_site_per_second": {"r²SCAN+rVV10": [-2.2, -1.8, -1.5], "rev-vdW-DF2": [-3.5, -2.8, -2.3], "optB88-vdW": [-1.9, -1.5, -1.3], "HSE06-D3(BJ)": [-1.8, -1.5, -1.2], "ωB97M-V": [-2.2, -1.8, -1.5], "spread": [1.7, 1.3, 1.1]}, "other_reactions": [{"equation": "[C₆H₄N₃]* + MoO₂Cl₂ → Cl* + [C₆H₄N₃]MoO₂Cl, where the inhibitor's group is in square brackets", "doubts": ["Some of these results are doubtful; see the notes after them."], "r²SCAN+rVV10": {"top_eV": 0.3, "reaction_energy_with_the_by_product_in_the_gas_eV": 0.6}, "notes_on_the_results": {"doubts": ["Its saddle is so flat that the precursor's and the reacting atoms' vibrations show no unstable mode, so it may be only a shoulder."]}}]}}, "precursor_on_a_layer_with_one_molecule_missing": {"Mo(110)": {"cell": "1.54 nm², with 116 atoms in the slab and its layer, 2×2 k-points and a cutoff of 540 eV", "not_searched": ["No further reaction was searched, since in the learned potential the precursor reacts freely with the face itself."], "whole_molecule": {"held_by": "bonding of its Mo to the face's Mo, bonding of its O to the face's Mo, bonding of its Cl to the face's Mo and hydrogen bonding of its O to an inhibitor's H", "shortest_distances_Å": {"its O to the face's Mo": 2.1, "its Mo to the face's Mo": 2.63}, "height_of_its_Mo_above_the_undisturbed_layer's_highest_heavy_atom_Å": -0.2, "bader_charge_of_the_bound_molecule_e": -1.85, "binding_energy_eV": {"r²SCAN+rVV10": -4.98, "rev-vdW-DF2": -4.46, "optB88-vdW": -4.47, "spread": "0.52 eV (10%)"}, "vibrations": "estimated", "desorption": {"log10_prefactor_per_second_at_400_C": 18.2, "log10_rate_constant_per_second": {"r²SCAN+rVV10": [-28.7, -18.2, -11.6], "rev-vdW-DF2": [-23.8, -14.4, -8.5], "optB88-vdW": [-23.8, -14.4, -8.5], "spread": [4.9, 3.8, 3.1]}}}, "fastest_reaction_by_r²SCAN+rVV10_at_400_C": {"equation": "MoO₂Cl₂ → MoO₂Cl* + Cl*", "doubts": ["Some of these results are doubtful; see the notes after them."], "sort": "scission of its Mo–Cl bond", "reaction_energy_eV": {"r²SCAN+rVV10": -5.5, "rev-vdW-DF2": -5.03, "optB88-vdW": -5.03, "spread": "0.47 eV (9%)"}, "vibrations": "from the clean face and estimated", "notes_on_the_results": {"doubts": ["No barrier was found on the path to its product, so its rate is an upper limit.", "That nothing hinders its way from the gas is the learned potential's finding alone."]}}, "log10_rate_of_the_fastest_reaction_per_site_per_second": {"r²SCAN+rVV10": [4.2, 4.2, 4.1], "rev-vdW-DF2": [4.2, 4.2, 4.1], "optB88-vdW": [4.2, 4.2, 4.1], "spread": [0.0, 0.0, 0.0]}, "other_reactions": [{"equation": "MoO₂Cl₂ → its products* (Mo–Cl parted)", "doubts": ["Some of these results are doubtful; see the notes after them."], "r²SCAN+rVV10": {"reaction_energy_eV": -5.4}, "notes_on_the_results": {"doubts": ["No barrier was found.", "That nothing hinders its way from the gas is the learned potential's finding alone."]}}]}, "SiO₂": {"note": "These take the layer as given, though r²SCAN+rVV10 doesn't show it to stay at 550 °C.", "cell": "1.45 nm², with 123 atoms in the slab and its layer, 1×1 k-points and a cutoff of 540 eV", "whole_molecule": {"held_by": "bonding of its Mo to the face's O and hydrogen bonding of its Cl to the face's H", "shortest_distances_Å": {"its Cl to the face's H": 2.34, "its Mo to the face's O": 2.4}, "height_of_its_Mo_above_the_undisturbed_layer's_highest_heavy_atom_Å": -0.2, "bader_charge_of_the_bound_molecule_e": -0.07, "binding_energy_eV": {"r²SCAN+rVV10": -0.85, "rev-vdW-DF2": -0.6, "optB88-vdW": -0.79, "HSE06-D3(BJ)": -0.82, "ωB97M-V": -0.93, "spread": "0.33 eV (39%)"}, "vibrations": "estimated", "desorption": {"log10_prefactor_per_second_at_400_C": 17.5, "log10_rate_constant_per_second": {"r²SCAN+rVV10": [9.3, 11.1, 12.3], "rev-vdW-DF2": [11.7, 13.0, "at once"], "optB88-vdW": [9.8, 11.5, 12.6], "HSE06-D3(BJ)": [9.5, 11.3, 12.4], "ωB97M-V": [8.5, 10.5, 11.8], "spread": [3.2, 2.5, null]}}}, "fastest_reaction_by_r²SCAN+rVV10_at_400_C": {"equation": "O–H* + MoO₂Cl₂ → O–MoO₂Cl* + HCl", "sort": "exchange of its Cl with the face's O–H", "lengths_at_its_top_Å": {"O–H, parting": 1.21, "H–Cl, forming": 1.54, "Mo–O, forming": 2.0}, "barrier_eV": {"r²SCAN+rVV10": 1.08, "rev-vdW-DF2": 0.92, "optB88-vdW": 0.98, "HSE06-D3(BJ)": 1.03, "ωB97M-V": 1.29, "spread": "0.37 eV (34%)"}, "top_eV": {"r²SCAN+rVV10": 0.23, "rev-vdW-DF2": 0.32, "optB88-vdW": 0.18, "HSE06-D3(BJ)": 0.2, "ωB97M-V": 0.37, "spread": "0.19 eV (83%)"}, "reaction_energy_with_the_by_product_in_the_gas_eV": {"r²SCAN+rVV10": 0.3, "rev-vdW-DF2": 0.31, "optB88-vdW": 0.2, "HSE06-D3(BJ)": 0.14, "ωB97M-V": 0.18, "spread": "0.17 eV (57%)"}, "desorption_barrier_of_the_by_product_eV": {"r²SCAN+rVV10": 0.34, "rev-vdW-DF2": 0.31, "optB88-vdW": 0.39, "HSE06-D3(BJ)": 0.32, "ωB97M-V": 0.32, "spread": "0.08 eV (24%)"}, "vibrations": "calculated and estimated", "log10_prefactor_per_second_at_400_C": 13.2, "notes_on_the_results": {"doubts": ["The search met a form of the layer that lies 0.20 eV below the one that it was given, and its energies count from that."]}}, "log10_rate_of_the_fastest_reaction_per_site_per_second": {"r²SCAN+rVV10": [-2.3, -1.9, -1.6], "rev-vdW-DF2": [-3.1, -2.5, -2.1], "optB88-vdW": [-1.8, -1.5, -1.3], "HSE06-D3(BJ)": [-2.0, -1.6, -1.4], "ωB97M-V": [-3.5, -2.9, -2.4], "spread": [1.7, 1.4, 1.1]}, "other_reactions": [{"equation": "[C₆H₄N₃]* + MoO₂Cl₂ → Cl* + [C₆H₄N₃]MoO₂Cl, where the inhibitor's group is in square brackets", "doubts": ["Some of these results are doubtful; see the notes after them."], "r²SCAN+rVV10": {"top_eV": 0.7, "reaction_energy_with_the_by_product_in_the_gas_eV": 0.65}, "notes_on_the_results": {"doubts": ["Its saddle wasn't followed down to the reactants and the products.", "The surface without what leaves was built afresh from the undisturbed layer, which gave a lower form than the search's own. No path to that form was searched.", "The search met a form of the layer that lies 0.20 eV below the one that it was given, and its energies count from that."]}}], "notes_on_the_results": {"doubts": ["The search met a form of the layer that lies 0.20 eV below the one that it was given, and its energies count from that.", "The precursor binds less strongly here than on the full layer. That layer's pose was tried here too, less the missing molecule, and did worse than there."]}}}, "comparison": {"about": "These are calculated steps on ideal slabs, and no forecast of whether or where a film grows, even where the methods agree. A rule that we built on such steps called 22 of 50 published cases of selective deposition rightly (44%), where always saying “no selectivity” gets 25. What follows comes from the same states as the rates above. The precursor's uptake is how often an empty site gains it for at least a second. Where the bound molecule stays that long, every collision is assumed to count, less any that a calculated saddle before that state turns back. Otherwise it's the collisions times the chance of its likeliest reaction that leaves its central atom there. It has a range where a product can fall back or carry that atom off, or where the whole molecule, if it ignored its neighbours, would fill most sites but leaves within a second, as the further step that uses that state up takes a second or no time. Where r²SCAN+rVV10 has a by-product leave within that second, its calculated exit is the further step, and gives no range. By our own criterion the inhibitor stays where a lone molecule takes the layer's form within 100 s at 100 Pa, and then can't return to the gas within a second. A form that loses an H to a metal, or an acidic one to a bare metallic nitride's N or a metal's adsorbed O (whose hop to the metal is assumed), stays instead unless it's over 0.2 eV uphill in free energy, with that H adsorbed or gone as H₂ at 0.1 Pa, and always where we lack the H's energy. The layer is then taken to be complete, unless heat removes one of its molecules, or takes one over the top of a scission on a metal (other than a β hydrogen's), within a second, which may only thin it, and the precursor then has no rate. Nor has it where a form that wouldn't last crosses such a top, or loses one of two fragments other than H, sooner than it returns to the gas. Otherwise, where no form stays the surface is taken to be clean, though a few molecules may still break there, and where only another form does, whose layer wasn't calculated, the precursor has no rate. A layer is full by our own cut-off on what a further molecule gains, and a missing molecule's site is as it was before the inhibitor came. Further bonds, cross-links and reactions of a molecule's leftover ligands are left out, and only a few sorts of loss were searched. A form that has given off a by-product is assumed not to return, though on a hydroxylated oxide it might, by taking a neighbouring OH's proton.", "the_inhibitor's_fate": {"Mo(110)": {"note": "These leave out its decomposition, which has no calculated rate.", "r²SCAN+rVV10": ["stays unless it decomposes", "stays unless it decomposes", "stays unless it decomposes"], "rev-vdW-DF2": ["stays unless it decomposes", "stays unless it decomposes", "stays unless it decomposes"], "optB88-vdW": ["stays unless it decomposes", "stays unless it decomposes", "stays unless it decomposes"]}, "SiO₂": {"r²SCAN+rVV10": ["stays only if its by-product can't return", "stays only if its by-product can't return", "thins or decomposes"], "rev-vdW-DF2": ["stays only if its by-product can't return", "stays only if its by-product can't return", "thins or decomposes"], "optB88-vdW": ["stays but may not fill its layer", "stays but may not fill its layer", "thins or decomposes"], "HSE06-D3(BJ)": ["stays but may not fill its layer", "stays but may not fill its layer", "thins or decomposes"], "ωB97M-V": ["stays only if its by-product can't return", "stays only if its by-product can't return", "thins or decomposes"]}}, "at_400_C": {"the inhibitor": "By r²SCAN+rVV10, on Mo(110) the inhibitor stays unless it decomposes, and on SiO₂ it stays only if its by-product can't return. On Mo(110) one more molecule would still lower the free energy, by about 1.0 eV, so a real layer is probably denser, and may block better. On Mo(110) no rate is given for the layer's loss by heat or H₂. On SiO₂ heat removes a better-held molecule of the layer in very roughly 10^2 s (C₆H₄N₃* + H* → benzotriazole, +2.8 eV), which may only thin it, as it's crowded. What that leaves can differ from the calculated gap. On SiO₂ the full layer's free energy is about 0.6 eV a cell above that of the clean face, with its by-product at 0.1 Pa, so it may not fill. The film's own surface is like Mo(110), so in this model further doses of the inhibitor would fare on the film as they do there."}}, "run_times": {"about": "Measured hours of all the calculations that this pair draws on, most of which other records share. A card is a GPU.", "programs": ["dft", "dft", "PET-MAD-S 1.6.0", "simple-dftd3 1.7"], "r²SCAN+rVV10": {"core_hours": 704.54}, "rev-vdW-DF2": {"core_hours": 98.21}, "optB88-vdW": {"core_hours": 81.98}, "HSE06-D3(BJ)": {"core_hours": 1.19, "card_hours": 0.2}, "ωB97M-V": {"core_hours": 4.08, "card_hours": 0.41}, "searches, and other runs": {"core_hours": 354.29, "card_hours": 0.22}}}